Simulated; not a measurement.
{"formula": "Ni3CrS4", "space_group": "P-43m", "property": "magnetic ground state among collinear orders", "method": {"name": "r²SCAN", "program": "dft", "known_error": "On metals of V to Ni other than oxides and halides in our tests, it told rightly whether a magnet has a net moment or is an antiferromagnet in 82 of 96, made strong magnets' net moments 14% too large on average, and gave moments to 13 of 22 that have no magnetic order. Its competing phases and elements may have used any of our builds. Put on one zero, their energies agreed within 0.13 meV per atom in nine of ten, but about one magnetic run in fifty ended in another state."}, "notes": ["The moments are spins alone, and a site's is that within a sphere whose radius is about 0.4 of its atom's shortest bond.", "Moments that are too large can reverse the polarisation's sign, as they do in iron.", "In our tests r²SCAN made most magnetic metals' net moments too large, a few by over half. A weak moment can be several times too large, and even a large one may not be real.", "Without a U, r²SCAN can turn an insulating sulfide or selenide with moments into a metal, as r²SCAN did GaV₄S₈ in our tests, though most such metals had no gap in HSE06 either."], "caution": "Some of these results are doubtful; see the notes after them.", "structure": {"cell": {"a": 5.176}, "sites": [["Ni", "3c", 0, 0.5, 0.5], ["Cr", "1b", 0.5, 0.5, 0.5], ["S", "4e", 0.2597, 0.2597, 0.2597]], "relaxed_in": "r²SCAN", "starting_structure": "a calculated one from the Open Quantum Materials Database"}, "values": {"magnetic_order": "ferrimagnetic", "kind_of_order_is_decided_in_this_method": true, "net_moment_μB_per_formula_unit": 1.82, "magnetisation_T": 0.15, "site_moments_μB": {"Ni": 0.54, "Cr": -0.33, "S": 0.08}, "spin_polarisation_at_fermi_level_percent": -73, "list_of_orders": [{"order": "the ground state's order (spins opposed in all of the Cr–Ni pairs at 2.59 Å, none of the Ni–Ni pairs at 3.66 Å and none at 5.18 Å)", "energy_meV_per_magnetic_atom": 0}, {"order": "spins opposed in all of the Cr–Ni pairs at 2.59 Å, none of the Ni–Ni pairs at 3.66 Å and 1/3 at 5.18 Å (0.5 μB on only 2/3 of the Ni and 0.5 μB on Cr)", "energy_meV_per_magnetic_atom": 5.4}, {"order": "spins opposed in half of the Ni–Ni pairs at 3.66 Å and all at 5.18 Å (0.3 μB on Ni and no moment on Cr)", "energy_meV_per_magnetic_atom": 13.6}]}, "ground_state": {"method": "r²SCAN", "program": "dft", "energy_above_hull_meV_per_atom": 73}, "notes_on_the_results": {"notes": ["By their coarse meshes of k-points, the list's energies can be several meV off.", "The polarisation is averaged over about 0.1 eV, and is negative since it favours the minority spin.", "Spins are opposed in all of the Cr–Ni pairs at 2.59 Å and in none of the Ni–Ni pairs at 3.66 Å.", "This is the lowest state found from 13 collinear starts. The list's distances and energies, per Ni or Cr atom, are from rougher runs with fewer k-points, on the structure relaxed from parallel spins. Some spins of a parallel start turned over by themselves, so there is no relaxed parallel state to compare with. The list leaves out the state without moments, which lies at +18.8.", "It isn't a half-metal: the majority spin has a gap of 0.84 eV, but the Fermi level lies 0.22 eV below it."]}}